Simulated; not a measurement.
{"formula": "SrAm2Ti2O7", "space_group": "I4/mmm", "property": "orbital make-up of the electronic states", "method": {"name": "r²SCAN+U (U = 1.4 eV on Ti), with Löwdin's projections of the states", "program": "our DFT code", "known_error": "In our tests on eleven compounds of Cr to Ni, VASP's U, which acts on other orbitals than our DFT code's, gave the d states 1 to 9 points more of the valence edge, in one made the lowest empty state another band's, and moved the d states' centre up by up to 0.4 eV and the anion's p down by up to 0.6 in the five where those were compared, while another choice of orbitals often changes a share by 10 to 60% of itself."}, "notes": ["Our DFT code projects the states on free atoms' orbitals, made orthogonal by Löwdin's method, and our own script averages over energy, so counts and shares are approximate.", "A shell's centre is the mean energy of the middle 80% of its filled states, over all its element's atoms, and its marks are the means around their 10% and 90% points. Its count includes its share of the bonds, so a formally empty shell has one too.", "What a shell has below the lowest energy that is counted, as in the 2s bands of N, O and F, is left out, so its count can be short.", "Energies are from the Fermi level, and states are counted down to −12 eV. A shell may have gaps between its marks, so its centre is a mean and needn't be a level. Weight in a distant band can pull a mark far out, and the centre too.", "The U lowers the filled states of the shell that it acts on and raises the empty ones, so these figures depend on its size.", "In reality the 5f states of Am are much changed by spin–orbit coupling and by correlation, which are left out, so their figures are only a rough guide.", "Densities of states are of both spins, and are converged to about 5%, except beside narrow peaks and in dips. Those at the Fermi level are averaged over about 0.1 eV, so beside a steep edge they take in its tail.", "The rest of the states lies in shells that aren't named, such as most elements' outer s, or in no orbital, as between the atoms. Most metals' empty p shells aren't projected on, so their neighbours' counts and shares take in part of that weight.", "The empty d shell of Sr is projected on for the shares, and not for the counts.", "The d shells of Sr and Am are wide enough to take in part of the neighbours' states, so their weight in the filled states and at the Fermi level can be too high.", "The remaining notes are on the crystal's structure and ground state.", "Nearly all the compounds of Am from which the hull is built are copies of like elements' compounds, so a missing competing phase is likelier than usual.", "A partly filled 5f shell has several states in r²SCAN, and a calculation can end in one that is up to 0.1 eV per atom above the lowest, with another gap and another ranking of the magnetic orders. In our tests against measurement, r²SCAN bound trivalent americium too weakly, by about 0.8 eV for each Am atom, and tetravalent by 0.4. So it can make americium divalent where it really isn't.", "The ground state's moments on americium are the spins alone, without the orbital moments that spin–orbit coupling brings. In trivalent americium, the usual kind, the orbital moment cancels the spin, so americium may really have no moment.", "r²SCAN puts the filled 5f levels of americium too high and the empty ones too low, which can close a gap.", "r²SCAN+U can choose the wrong magnetic order, or give one to a crystal that really has none."], "caution": "The crystal's structure or ground state is in some doubt; see the notes after the results.", "structure": {"cell": {"a": 3.919, "c": 20.02}, "sites": [["Sr", "2a", 0, 0, 0], ["Am", "4e", 0, 0, 0.1833], ["Ti", "4e", 0, 0, 0.4009], ["O", "2b", 0, 0, 0.5], ["O", "4e", 0, 0, 0.302], ["O", "8g", 0, 0.5, 0.0991]], "relaxed_in": "r²SCAN+U (U = 1.4 eV on Ti)", "starting_structure": "a guess, made by putting other elements into another crystal's structure, with its cell estimated from like compounds, by learned potentials and a fit to DFT's volumes"}, "values": {"filled_shells": {"Am 6d": {"electrons_per_atom": 1.0, "centre_eV": -5.3, "lower_mark_eV": -7.0, "upper_mark_eV": -2.0}, "Am 5f": {"electrons_per_atom": 6.7, "centre_eV": -0.39, "lower_mark_eV": -1.0, "upper_mark_eV": -0.2}, "Ti 3d": {"electrons_per_atom": 2.0, "centre_eV": -5.82, "lower_mark_eV": -7.3, "upper_mark_eV": -1.4}, "O 2p": {"electrons_per_atom": 4.9, "centre_eV": -5.29, "lower_mark_eV": -7.0, "upper_mark_eV": -3.8}}, "states_at_the_fermi_level_per_eV_per_atom": 0.14, "mean_states_per_eV_per_atom_in_ranges_from_the_fermi_level": {"−1.5 to 0 eV": 0.78, "−0.3 to 0 eV": 1.02, "0 to 0.3 eV": 0.16, "0 to 1.5 eV": 0.5}, "shares_at_the_fermi_level_percent": {"Am 5f": 77, "Ti 3d": 15, "O 2p": 6, "Am 6d": 1, "the rest": 1}, "states_at_the_fermi_level_per_eV_per_atom_of_its_element": {"Sr 4d": 0.008, "Am 6d": 0.009, "Am 5f": 0.65, "Ti 3d": 0.13, "O 2p": 0.015}}, "ground_state": {"method": "r²SCAN+U", "program": "our DFT code", "energy_above_hull_meV_per_atom": 0, "magnetic_order": "antiferromagnetic"}, "notes_on_the_results": {"notes": ["Within 1.5 eV of the Fermi level the density of states, per eV and atom and averaged over about 0.1 eV, is highest (3.00) at −0.35 eV. It stays above half of that from −0.58 to −0.23 eV. Unaveraged, it is under 0.002, as in a gap or a very light band, from about −3.36 to −0.76 eV.", "The remaining notes are on the crystal's structure and ground state.", "The crystal comes out as a metal with its U, which suits insulators: a U favours moments, and an order of charges or orbitals that would open a gap can be missed.", "Spin–orbit coupling takes the ground state's density of states at the Fermi level from 0.14 to 0.35 per eV per atom."]}, "run_times": {"this_property": ["Our DFT code, r²SCAN+U single point with density of states, 2 runs (24 atoms, 7×7×7 k-mesh, 12×12×12 k-mesh for the density of states, spin-polarised): 5.7 to 8.7 min each on 16 vCPUs (Intel Xeon).", "Of these, the runs added for the analysis of the shells (methods run: r²SCAN+U) used 2.3 vCPU-hours.", "Of these, the runs added for the analysis of the Fermi level (methods run: r²SCAN+U) used 91 vCPU-minutes.", "A calculation may also rest on runs that weren't added for it."]}}